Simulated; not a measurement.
{"formula": "K2Ca6Si4O15", "space_group": "P2/c", "property": "spin–orbit splittings at the band edges", "method": {"name": "r²SCAN with spin–orbit coupling", "program": "dft", "known_error": "In our tests on 11 semiconductors with no atom heavier than tellurium, r²SCAN's split-off energies were typically 5% under the measured ones (in Carrier and Wei, arXiv:cond-mat/0403409), while its gaps are usually too narrow, and its spin splittings have had only one test against measurement (Sakano et al., arXiv:1205.3005)."}, "notes": ["The bands, and so the gap, were made self-consistent with spin–orbit coupling, with no atom moved.", "The crystal has an inversion, which with time reversal keeps every level twofold, so no band's spins are split.", "Coordinates of k are in the reciprocal axes of the conventional cell.", "The remaining notes are on the crystal's structure and ground state.", "The gap in r²SCAN is typically 20 to 30% too narrow, by our tests."], "structure": {"cell": {"a": 7.381, "b": 5.544, "c": 17.156, "beta": 90.33}, "sites": [["K", "4g", 0.0265, 0.2474, 0.417], ["Ca", "2e", 0, 0.7034, 0.25], ["Ca", "2f", 0.5, 0.6505, 0.25], ["Ca", "4g", 0.2455, 0.261, 0.5909], ["Ca", "4g", 0.4898, 0.2342, 0.4194], ["Si", "4g", 0.2241, 0.2114, 0.2369], ["Si", "4g", 0.2673, 0.2492, 0.9341], ["O", "2e", 0, 0.2574, 0.25], ["O", "4g", 0.0726, 0.252, 0.8876], ["O", "4g", 0.2464, 0.072, 0.7156], ["O", "4g", 0.2751, 0.0256, 0.9979], ["O", "4g", 0.2732, 0.3903, 0.1646], ["O", "4g", 0.2935, 0.4937, 0.9867], ["O", "4g", 0.3224, 0.3141, 0.3129], ["O", "4g", 0.4473, 0.2075, 0.8806]], "relaxed_in": "r²SCAN", "starting_structure": "a calculated one from the Open Quantum Materials Database"}, "values": {"r²SCAN_gap_without_the_coupling_eV": 5.65, "r²SCAN_gap_with_the_coupling_eV": 5.65, "valence_top_at": "near k = (0, 0.08, 0)", "conduction_bottom_at": "Γ", "valence_spin_splitting_meV": 0, "valence_spin_splitting_coefficient_α_eV_Å": 0, "conduction_spin_splitting_meV": 0, "conduction_spin_splitting_coefficient_α_eV_Å": 0}, "ground_state": {"method": "r²SCAN", "program": "dft", "energy_above_hull_meV_per_atom": 0, "magnetic_order": "none"}, "notes_on_the_results": {"notes": ["Without the coupling, neither edge is a threefold level that lies clear of the other bands, so no split-off energy is given."]}, "run_times": {"this_property": ["r²SCAN+SOC single point with band energies (54 atoms, 12 k-points, with a search for the band edges over many further k-points): 35 s on 16 vCPUs (AMD EPYC)."]}}